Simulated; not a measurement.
{"material": "amorphous TeO₂", "defect": "Ni in place of Te", "method": "These results are calculated by density functional theory, in the hybrid HSE06 unless a key names another functional. The film is modelled by 6 periodic cells, with no surface, which were chosen from 8 for a low energy and a wide gap. First the learned potential PET-MAD-S 1.6 quenched them from the melt at about 50 K/ps, with springs to keep hot anions from pairing. r²SCAN then aged each by keeping whichever of over 100 local disturbances lowered it, and r²SCAN+rVV10 relaxed it to zero stress. Plain r²SCAN then relaxed its atoms once more. Each site is a random Te atom of a cell. The film only relaxes about the defect, and isn't melted or annealed with it, so an impurity that was there during growth may be bonded otherwise. Our plane-wave PAW DFT code relaxed each charge at fixed volume and spin, first in r²SCAN (500 eV) from distorted starts and from the neighbouring charges' structures, and then in HSE06 (450 eV) from the best of those, at Γ. Spin–orbit coupling and zero-point motion are left out. Charged cells have Kumagai and Oba's correction, and vertical levels that of Gake et al., both in our own code, with the film's dielectric constants from perturbation theory in r²SCAN, at Γ in one to three of its cells.", "known_error": "In our tests, mostly on vacancies, H and main-group guests in oxides and nitrides, a site's thermodynamic level in HSE06 moved by 0.05 eV in VASP at the same structures (root mean square), by 0.2 in a cell four times as large, and by 0.2 with 60% more starts, which moved a mean of six sites by 0.1. Most hardly moved, and a few by 1 eV or more. Those starts moved HSE06's vertical levels by 0.4 eV, and formation energies in both HSE06 and r²SCAN by 0.2, apart from two sites in Si₃N₄. Where we compared them, HSE06's gaps of such cells lay from about 1.5 eV under measured ones (SiO₂ and AlN) to about 1 over (Nb₂O₅), so whether a level near an edge is in a real film's gap isn't settled.", "check_against_measurements": "In HSE06, eleven vertical levels in amorphous oxides were 0.9 eV from measured absorption, photoemission and detrapping energies (root mean square), which misses our bar of 0.6, though an absorption also has the attraction that these leave out. The error in a change was 1.2 eV, against 2.1 for predicting none. HSE06's thermodynamic levels in two silicate glasses failed against redox potentials in melts: under 80% of pairs were in order, and changes were worse than predicting none. A melt compensates each charge and these cells don't, and the errors follow the defect's charge, by about 1 eV for each unit.", "definitions": "A level is the Fermi level at which two relaxed charges are equal in energy, whatever barrier lies between them. A vertical level keeps the atoms of its first charge, and has no attraction between electron and hole. Each method's edges are its own highest filled and lowest empty levels of the same cell with nothing added. They can be tail states, and they and the film's own traps can lie on the miscoordinated atoms that a fast quench leaves. U is the level at which a charge gains an electron less that at which it loses one. It is given only at sites where every carrier is on or beside the defect, and the spin on the Ni changes in both steps with no bond between anions made or broken, so its mean needn't be the difference of the mean levels. A carrier counts as spread if under about half of it lies in a sphere of 15 atoms' volume. So small a cell can't hold a shallow, hydrogen-like state. A state with no unpaired electron is spin-restricted. Each method has its own state of each charge, which is the lowest that it found, except that one with a spread carrier has to be 0.7 eV lower to count, and one with a carrier trapped elsewhere 0.5 eV. Charges that weren't tried can be lower, as the film itself can trap further carriers. A bond is any contact within 0.45 Å of the covalent radii's sum that no third atom bridges at over 80°. Formation energies have the Fermi level at the method's own valence edge, and exchange atoms with fcc Ni and trigonal Te. They leave out what the glass itself gained, where undoing the defect shows a gain. If the Ni held all the change, its formal valence would be the charge plus 4. An atom's spin or share is that in its Voronoi cell.", "charges_tried": ["+1", "0", "−1", "−2", "−3"], "site": "2 of 6", "place_angstrom": [2.72, 6.45, 10.64], "bonds_of_the_Te_that_was_there_in_r2scan": "O at 1.86, O at 1.89, O at 1.91 Å", "the_host_cells_atoms_by_number_of_bonds_in_r2scan": {"O": {"1": 3, "2": 61, "3": 4}, "Te": {"3": 4, "4": 23, "5": 7}}, "structure_before_relaxing_made_from_the_r2scan_host": {"lattice_angstrom": [[11.875, -0.274, -0.096], [-0.276, 11.321, -0.369], [-0.094, -0.368, 12.148]], "positions_angstrom": {"O1": [9.17, 8.44, 3.34], "O2": [10.8, 4.76, 4.4], "O3": [7.98, 9.29, 10.76], "O4": [1.72, 1.35, 4.71], "O5": [10.44, 8.82, 9.7], "O6": [8.08, 7.05, 5.63], "O7": [1.74, 7.91, 6.35], "O8": [5.51, 1.97, 8.51], "O9": [10.52, 5.66, -0.03], "O10": [5.07, 6.72, 0.19], "O11": [6.28, 2.93, 11.0], "O12": [9.37, 10.06, 1.0], "O13": [4.17, 10.46, 2.33], "O14": [7.7, 7.61, 0.22], "O15": [1.58, 10.62, 2.7], "O16": [9.9, 0.14, 11.17], "O17": [0.99, 3.22, 6.39], "O18": [2.23, 3.52, 2.5], "O19": [8.88, -0.44, 8.78], "O20": [7.36, 4.9, 0.74], "O21": [0.76, 5.77, 2.8], "O22": [0.25, 9.66, 0.37], "O23": [8.53, 2.53, 0.25], "O24": [11.3, 3.49, 1.81], "O25": [9.16, 2.51, 4.29], "O26": [6.37, 0.88, 1.3], "O27": [0.35, 1.1, 0.58], "O28": [8.55, 2.21, 9.59], "O29": [0.3, 5.45, 7.47], "O30": [3.61, 11.14, 4.86], "O31": [8.28, 4.85, 3.25], "O32": [1.96, 0.86, 10.49], "O33": [6.3, 7.31, 8.41], "O34": [2.4, 10.84, -0.3], "O35": [9.06, -0.07, 3.71], "O36": [6.24, 4.85, 7.01], "O37": [5.52, 9.55, 0.29], "O38": [9.56, 2.47, 6.93], "O39": [11.2, 7.95, 7.11], "O40": [9.17, 9.71, 5.78], "O41": [3.91, 3.78, 5.82], "O42": [6.52, 9.47, 6.56], "O43": [0.54, 4.77, 10.27], "O44": [11.07, 10.39, 7.67], "O45": [6.29, 0.84, 3.87], "O46": [3.74, 2.68, 10.6], "O47": [1.04, 10.4, 5.82], "O48": [3.45, 1.93, 0.84], "O49": [1.85, 7.15, 0.04], "O50": [6.03, 10.06, 9.38], "O51": [10.93, 2.6, 11.46], "O52": [3.94, 6.44, 6.24], "O53": [4.9, 3.08, 2.72], "O54": [6.54, 3.3, 4.79], "O55": [8.67, 6.76, 9.83], "O56": [5.05, 7.75, 4.2], "O57": [4.21, 10.77, 7.48], "O58": [4.13, 5.55, 2.65], "O59": [2.5, 7.72, 3.89], "O60": [6.91, 4.81, 9.49], "O61": [3.84, 7.98, 10.49], "O62": [1.45, 7.14, 9.38], "O63": [10.05, 4.32, 8.85], "O64": [6.67, 6.88, 2.59], "O65": [2.94, 1.52, 7.27], "O66": [0.37, 8.28, 2.51], "O67": [1.61, 5.4, 5.06], "O68": [11.09, 0.78, 5.24], "Te69": [2.08, 4.7, 6.76], "Te70": [0.09, 4.82, 0.13], "Te71": [6.03, 10.66, 1.96], "Te72": [0.67, 7.16, 4.13], "Te73": [8.23, 6.32, 1.64], "Te74": [4.78, 7.26, 2.29], "Te75": [3.58, 8.12, 5.48], "Te76": [1.05, 1.15, 6.46], "Te77": [11.56, 5.77, 9.03], "Te78": [0.85, 9.36, 7.4], "Te79": [3.68, 0.81, 11.28], "Te80": [3.72, 3.85, 1.44], "Te81": [10.1, 9.98, 2.67], "Te82": [9.26, 0.92, 5.47], "Te83": [10.19, 2.45, 8.7], "Te84": [7.76, 8.7, 4.92], "Te85": [10.34, 1.6, 0.57], "Te86": [5.13, 3.48, 9.51], "Te87": [4.66, 0.97, 6.77], "Te88": [5.34, 4.9, 5.34], "Te89": [9.64, 9.16, 7.8], "Te90": [7.59, 5.99, 8.17], "Te91": [9.02, 4.38, 4.88], "Te92": [9.47, 8.36, -1.06], "Te93": [6.72, 2.46, 2.99], "Te94": [8.04, -0.22, 10.44], "Te95": [0.83, -0.55, 11.47], "Te96": [0.47, 3.98, 3.51], "Te97": [8.08, 3.63, 11.23], "Te98": [1.73, 9.13, 1.4], "Te99": [5.32, 9.12, 7.94], "Te100": [5.81, 7.73, 11.31], "Te101": [3.21, 0.54, 3.6], "Ni102": [2.72, 6.45, 10.64]}}, "gap_in_hse06_ev": 3.9, "gap_in_r2scan_ev": 3.06, "levels": [{"charges": "+1/0", "above_valence_edge_in_hse06_ev": 1.03, "below_conduction_edge_in_hse06_ev": 2.87, "above_valence_edge_in_r2scan_ev": 1.16, "notes_on_hse06": ["Here a carrier lies mainly on the film's atoms beyond the defect's first neighbours at charge +1 and 0, in a trap that the film has anyway or that the defect made."]}, {"charges": "0/−1", "above_valence_edge_in_hse06_ev": 1.53, "below_conduction_edge_in_hse06_ev": 2.37, "above_valence_edge_in_r2scan_ev": 0.45, "notes_on_hse06": ["Here a carrier lies mainly on the film's atoms beyond the defect's first neighbours at charge 0, in a trap that the film has anyway or that the defect made."]}, {"charges": "−1/−2", "above_valence_edge_in_hse06_ev": 1.19, "below_conduction_edge_in_hse06_ev": 2.7, "above_valence_edge_in_r2scan_ev": 1.3}, {"charges": "−2/−3", "above_valence_edge_in_hse06_ev": 3.03, "below_conduction_edge_in_hse06_ev": 0.87, "above_valence_edge_in_r2scan_ev": 2.36}, {"charges": "0/−2", "above_valence_edge_in_hse06_ev": 1.36, "below_conduction_edge_in_hse06_ev": 2.53, "above_valence_edge_in_r2scan_ev": 0.87, "notes_on_hse06": ["Here a carrier lies mainly on the film's atoms beyond the defect's first neighbours at charge 0, in a trap that the film has anyway or that the defect made."]}], "vertical_levels": [{"from_charge": "+1", "to_charge": "0", "above_valence_edge_in_hse06_ev": 2.18, "below_conduction_edge_in_hse06_ev": 1.72}, {"from_charge": "0", "to_charge": "+1", "above_valence_edge_in_hse06_ev": -0.26, "below_conduction_edge_in_hse06_ev": 4.16, "notes_on_hse06": ["Here it lies within the valence band."]}, {"from_charge": "−1", "to_charge": "−2", "above_valence_edge_in_hse06_ev": 2.41, "below_conduction_edge_in_hse06_ev": 1.49}, {"from_charge": "−3", "to_charge": "−2", "above_valence_edge_in_hse06_ev": 1.84, "below_conduction_edge_in_hse06_ev": 2.05}], "u_by_charge_in_hse06_ev": {"−2": 1.83}, "states_in_hse06": [{"charge": "+1", "unpaired_electrons": 1, "carriers": "some trapped elsewhere in the film", "lowest_of_the_charges_tried_at_fermi_levels": "below 1.03 eV", "formation_energy_in_r2scan_ev": 0.73, "correction_included_in_hse06_ev": -0.03, "bonds_of_the_added_Ni": "O at 1.76, O at 1.80, O at 1.83, O at 1.88 Å", "atoms_with_most_spin": [{"atom": "Ni102", "spin": 0.91}], "trapped_pairs": [{"what": "two holes, on a Te that five or six short bonds show to be hexavalent", "mainly_on": [{"atom": "Te89", "from_the_added_atom_angstrom": 5.6, "bonds": "O at 1.79, O at 1.81, O at 1.87, O at 1.96, O at 2.00 Å"}]}], "other_minima": [{"uncorrected_energy_over_this_in_hse06_ev": 0.49, "unpaired_electrons": 3, "carriers": "on or beside the defect"}, {"uncorrected_energy_over_this_in_hse06_ev": 0.67, "unpaired_electrons": 3, "carriers": "on or beside the defect"}, {"uncorrected_energy_over_this_in_hse06_ev": 0.78, "unpaired_electrons": 3, "carriers": "on or beside the defect"}], "unpaired_electrons_tried_in_either_method": [1, 3, 5], "starts": {"HSE06": 6, "r²SCAN": 31}, "largest_force_ev_per_angstrom": 0.017, "relaxed_positions_of_atoms_that_moved_over_0.15_angstrom": {"O1": [9.34, 8.61, 3.45], "O2": [10.96, 4.67, 4.48], "O3": [7.89, 9.27, 10.94], "O4": [1.9, 1.5, 4.99], "O5": [9.44, 8.09, 8.85], "O6": [8.95, 6.82, 5.43], "O7": [2.1, 8.08, 6.29], "O8": [5.55, 1.8, 8.48], "O9": [10.43, 6.0, -0.14], "O10": [3.74, 7.7, -0.19], "O11": [6.13, 2.99, 10.99], "O12": [8.96, 10.46, 1.26], "O13": [3.94, 10.61, 2.08], "O14": [8.14, 7.61, 0.65], "O15": [1.48, 10.6, 2.92], "O17": [1.53, 3.29, 7.04], "O18": [2.28, 3.61, 2.3], "O19": [8.84, -0.69, 8.78], "O20": [7.48, 4.97, 0.89], "O22": [-0.06, 9.86, 0.71], "O23": [8.35, 2.48, 0.15], "O24": [11.24, 3.35, 1.94], "O25": [9.22, 2.5, 4.6], "O26": [6.31, 1.03, 1.28], "O27": [0.28, 1.25, 0.55], "O29": [0.37, 5.65, 7.47], "O31": [8.35, 4.66, 3.49], "O32": [1.69, 0.68, 10.46], "O33": [5.7, 6.84, 8.57], "O34": [2.14, 10.71, -0.32], "O35": [9.02, -0.06, 4.21], "O36": [6.63, 5.14, 6.45], "O37": [5.15, 10.18, -0.22], "O38": [9.9, 2.58, 7.13], "O39": [11.46, 8.24, 7.17], "O40": [9.35, 9.56, 6.03], "O41": [4.03, 3.95, 6.17], "O42": [7.08, 8.39, 6.97], "O43": [0.54, 5.01, 10.22], "O44": [11.26, 10.64, 8.15], "O45": [6.21, 0.62, 3.72], "O46": [3.65, 2.43, 10.47], "O47": [0.98, 10.5, 5.95], "O48": [3.39, 1.76, 0.72], "O49": [1.14, 7.28, -0.12], "O50": [5.85, 9.48, 9.33], "O51": [10.71, 2.81, 11.45], "O52": [4.41, 6.71, 5.67], "O53": [4.91, 2.97, 2.61], "O54": [6.29, 2.99, 4.8], "O55": [7.88, 6.51, 10.25], "O56": [4.92, 8.18, 3.25], "O57": [5.39, 10.65, 6.87], "O58": [4.44, 5.56, 2.27], "O59": [2.43, 7.62, 3.71], "O60": [6.87, 4.36, 9.03], "O61": [3.6, 8.39, 9.8], "O62": [1.25, 7.5, 9.35], "O63": [10.03, 4.47, 8.99], "O64": [7.05, 6.76, 2.87], "O65": [3.14, 0.77, 7.51], "O66": [0.17, 8.25, 2.75], "O67": [1.77, 5.4, 5.13], "O68": [11.24, 0.8, 5.5], "Te69": [2.28, 4.95, 6.89], "Te70": [0.25, 5.57, -0.04], "Te71": [5.78, 10.67, 1.68], "Te72": [0.69, 7.02, 4.26], "Te73": [8.58, 6.05, 1.91], "Te74": [5.42, 7.03, 1.84], "Te75": [3.77, 8.25, 4.91], "Te76": [1.22, 1.17, 6.69], "Te77": [11.58, 6.04, 8.96], "Te78": [1.3, 9.36, 7.41], "Te79": [3.44, 0.59, 11.15], "Te80": [3.77, 3.62, 1.23], "Te81": [9.97, 10.3, 2.74], "Te82": [9.43, 1.05, 5.83], "Te83": [10.37, 2.65, 8.97], "Te84": [8.12, 8.36, 4.98], "Te85": [10.34, 1.87, 0.56], "Te86": [5.03, 3.31, 9.42], "Te87": [4.83, 0.88, 6.68], "Te88": [5.39, 4.71, 5.11], "Te89": [9.97, 9.42, 7.79], "Te90": [7.35, 5.98, 8.23], "Te91": [9.21, 4.4, 5.12], "Te92": [9.08, 8.03, -0.94], "Te93": [6.7, 2.27, 2.97], "Te94": [8.17, -0.31, 10.53], "Te95": [0.56, -0.58, 11.59], "Te97": [8.0, 3.54, 11.12], "Te98": [1.42, 9.14, 1.61], "Te99": [5.39, 8.71, 7.69], "Te100": [5.14, 8.23, 10.9], "Ni102": [2.34, 7.5, 10.78]}}, {"charge": "0", "unpaired_electrons": 2, "carriers": "some trapped elsewhere in the film", "lowest_of_the_charges_tried_at_fermi_levels": "above 1.03 eV and below 1.36 eV", "formation_energy_in_r2scan_ev": 1.89, "bonds_of_the_added_Ni": "O at 1.91, O at 1.93, O at 2.02, O at 2.04 Å", "atoms_with_most_spin": [{"atom": "Ni102", "spin": 1.73}], "trapped_pairs": [{"what": "two holes, on a Te that five or six short bonds show to be hexavalent", "mainly_on": [{"atom": "Te89", "from_the_added_atom_angstrom": 5.5, "bonds": "O at 1.79, O at 1.81, O at 1.86, O at 1.95, O at 1.99 Å"}]}], "other_minima": [{"uncorrected_energy_over_this_in_hse06_ev": 1.19, "unpaired_electrons": 4}], "unpaired_electrons_tried_in_either_method": [0, 2, 4], "starts": {"HSE06": 3, "r²SCAN": 32}, "largest_force_ev_per_angstrom": 0.031, "relaxed_positions_of_atoms_that_moved_over_0.15_angstrom": {"O1": [9.33, 8.68, 3.43], "O2": [10.95, 4.68, 4.5], "O3": [7.94, 9.28, 11.0], "O4": [1.85, 1.48, 5.03], "O5": [9.39, 8.13, 8.84], "O6": [8.96, 6.85, 5.4], "O7": [2.1, 8.06, 6.33], "O9": [10.34, 6.02, -0.14], "O10": [3.86, 7.66, -0.19], "O11": [6.09, 3.0, 10.97], "O12": [8.99, 10.58, 1.29], "O13": [3.92, 10.65, 2.1], "O14": [8.17, 7.66, 0.69], "O15": [1.45, 10.57, 2.96], "O17": [1.57, 3.28, 7.1], "O18": [2.25, 3.64, 2.25], "O19": [8.87, -0.64, 8.75], "O20": [7.42, 5.03, 0.94], "O22": [-0.08, 9.88, 0.75], "O23": [8.3, 2.53, 0.14], "O24": [11.2, 3.4, 1.92], "O25": [9.22, 2.53, 4.63], "O26": [6.31, 1.07, 1.32], "O27": [0.23, 1.25, 0.54], "O29": [0.32, 5.6, 7.45], "O31": [8.34, 4.67, 3.52], "O32": [1.66, 0.67, 10.47], "O33": [5.73, 6.94, 8.59], "O34": [2.12, 10.7, -0.33], "O35": [8.99, -0.02, 4.24], "O36": [6.64, 5.19, 6.46], "O37": [5.18, 10.21, -0.16], "O38": [9.85, 2.62, 7.16], "O39": [11.43, 8.24, 7.14], "O40": [9.35, 9.59, 6.02], "O41": [4.04, 4.01, 6.22], "O42": [7.1, 8.4, 6.92], "O43": [0.56, 5.16, 10.26], "O44": [11.28, 10.61, 8.19], "O45": [6.19, 0.67, 3.77], "O46": [3.61, 2.41, 10.45], "O47": [0.99, 10.47, 6.01], "O48": [3.38, 1.76, 0.72], "O49": [1.03, 7.39, 0.0], "O50": [6.12, 9.66, 9.25], "O51": [10.65, 2.81, 11.4], "O52": [4.42, 6.75, 5.71], "O54": [6.28, 3.05, 4.83], "O55": [7.89, 6.52, 10.28], "O56": [4.89, 8.19, 3.26], "O57": [5.46, 10.73, 6.77], "O58": [4.44, 5.58, 2.27], "O59": [2.42, 7.62, 3.76], "O60": [6.82, 4.43, 9.05], "O61": [3.74, 8.62, 9.77], "O62": [1.22, 7.56, 9.18], "O63": [10.05, 4.48, 9.04], "O64": [7.06, 6.81, 2.93], "O65": [3.16, 0.76, 7.53], "O66": [0.14, 8.24, 2.8], "O67": [1.77, 5.39, 5.16], "O68": [11.19, 0.77, 5.59], "Te69": [2.26, 4.96, 6.94], "Te70": [0.2, 5.67, 0.0], "Te71": [5.76, 10.71, 1.72], "Te72": [0.68, 7.0, 4.31], "Te73": [8.56, 6.07, 1.95], "Te74": [5.43, 7.04, 1.86], "Te75": [3.76, 8.27, 4.95], "Te76": [1.23, 1.11, 6.74], "Te77": [11.56, 6.09, 8.91], "Te78": [1.3, 9.31, 7.49], "Te79": [3.42, 0.57, 11.15], "Te80": [3.77, 3.63, 1.23], "Te81": [9.97, 10.37, 2.77], "Te82": [9.39, 1.08, 5.87], "Te83": [10.34, 2.66, 9.0], "Te84": [8.11, 8.39, 4.96], "Te85": [10.25, 1.84, 0.47], "Te86": [4.99, 3.32, 9.41], "Te87": [4.81, 0.93, 6.63], "Te88": [5.38, 4.77, 5.14], "Te89": [9.97, 9.44, 7.77], "Te90": [7.35, 6.03, 8.25], "Te91": [9.21, 4.43, 5.14], "Te92": [9.1, 8.02, -0.91], "Te93": [6.68, 2.31, 3.0], "Te94": [8.08, -0.39, 10.47], "Te95": [0.53, -0.59, 11.61], "Te97": [7.96, 3.56, 11.08], "Te98": [1.38, 9.08, 1.63], "Te99": [5.46, 8.84, 7.72], "Te100": [5.12, 8.23, 10.97], "Ni102": [2.29, 7.63, 10.76]}}, {"charge": "−1", "unpaired_electrons": 1, "carriers": "on or beside the defect", "formation_energy_in_r2scan_ev": 2.34, "correction_included_in_hse06_ev": 0.13, "bonds_of_the_added_Ni": "O at 1.76, O at 1.79, O at 1.83, O at 1.89 Å", "atoms_with_most_spin": [{"atom": "Ni102", "spin": 0.91}], "other_minima": [{"uncorrected_energy_over_this_in_hse06_ev": 0.46, "unpaired_electrons": 3}], "unpaired_electrons_tried_in_either_method": [1, 3], "starts": {"HSE06": 2, "r²SCAN": 26}, "largest_force_ev_per_angstrom": 0.027, "relaxed_positions_of_atoms_that_moved_over_0.15_angstrom": {"O1": [9.17, 8.53, 3.19], "O2": [10.95, 4.58, 4.57], "O3": [7.87, 9.47, 10.87], "O4": [1.89, 1.41, 4.9], "O5": [10.28, 8.75, 9.77], "O6": [8.93, 6.82, 5.37], "O7": [1.92, 8.0, 6.27], "O9": [10.43, 5.95, -0.09], "O10": [3.75, 7.71, -0.19], "O11": [6.18, 3.05, 10.97], "O12": [9.22, 10.28, 1.03], "O13": [4.03, 10.57, 2.1], "O14": [7.77, 7.59, 0.49], "O15": [1.55, 10.52, 2.88], "O17": [1.45, 3.2, 6.9], "O18": [2.28, 3.61, 2.35], "O22": [0.07, 9.83, 0.62], "O23": [8.41, 2.54, 0.15], "O24": [11.26, 3.32, 2.0], "O25": [9.15, 2.45, 4.5], "O26": [6.31, 1.12, 1.22], "O27": [0.34, 1.26, 0.65], "O30": [3.72, 11.11, 4.72], "O31": [8.45, 4.67, 3.34], "O32": [1.72, 0.87, 10.47], "O33": [5.71, 6.97, 8.6], "O34": [2.24, 10.84, -0.38], "O35": [9.08, -0.02, 3.87], "O36": [6.5, 5.16, 6.52], "O37": [5.14, 10.21, -0.21], "O38": [9.84, 2.41, 7.04], "O39": [11.43, 7.9, 7.23], "O40": [9.38, 9.6, 5.72], "O41": [3.97, 3.92, 6.07], "O42": [7.03, 8.52, 6.98], "O43": [0.46, 4.95, 10.25], "O44": [11.23, 10.31, 7.82], "O45": [6.23, 0.74, 3.68], "O46": [3.68, 2.59, 10.46], "O49": [1.17, 7.22, -0.08], "O50": [5.75, 9.6, 9.35], "O51": [10.82, 2.84, 11.53], "O52": [4.23, 6.68, 5.83], "O53": [4.93, 3.12, 2.58], "O54": [6.33, 3.15, 4.75], "O55": [8.2, 6.9, 9.95], "O56": [4.9, 8.15, 3.52], "O57": [5.39, 10.77, 6.91], "O58": [4.25, 5.69, 2.24], "O59": [2.38, 7.62, 3.76], "O60": [6.9, 4.58, 9.14], "O61": [3.57, 8.39, 9.81], "O62": [1.27, 7.37, 9.37], "O64": [6.88, 6.6, 2.79], "O65": [3.1, 0.8, 7.46], "O66": [0.16, 8.22, 2.7], "O68": [11.24, 0.78, 5.3], "Te69": [2.2, 4.87, 6.91], "Te70": [0.22, 5.47, 0.0], "Te71": [5.84, 10.77, 1.62], "Te72": [0.64, 7.01, 4.3], "Te73": [8.44, 6.26, 1.69], "Te74": [5.25, 7.2, 1.96], "Te75": [3.59, 8.24, 5.12], "Te76": [1.15, 1.06, 6.57], "Te77": [11.56, 6.01, 8.97], "Te78": [1.03, 9.34, 7.44], "Te79": [3.48, 0.72, 11.13], "Te80": [3.74, 3.75, 1.25], "Te81": [10.05, 10.15, 2.62], "Te82": [9.41, 0.91, 5.63], "Te83": [10.33, 2.59, 8.84], "Te84": [8.16, 8.42, 4.91], "Te85": [10.4, 1.89, 0.61], "Te87": [4.78, 0.95, 6.64], "Te88": [5.31, 4.82, 5.13], "Te89": [9.77, 9.11, 7.91], "Te90": [7.36, 6.13, 8.2], "Te91": [9.13, 4.37, 5.01], "Te92": [9.16, 8.4, -0.94], "Te94": [8.25, -0.04, 10.44], "Te95": [0.64, -0.49, 11.58], "Te98": [1.46, 9.02, 1.57], "Te99": [5.35, 8.84, 7.69], "Te100": [5.15, 8.29, 10.88], "Ni102": [2.34, 7.45, 10.8]}}, {"charge": "−2", "unpaired_electrons": 2, "carriers": "on or beside the defect", "lowest_of_the_charges_tried_at_fermi_levels": "above 1.36 eV and below 3.03 eV", "formation_energy_in_r2scan_ev": 3.64, "correction_included_in_hse06_ev": 0.37, "bonds_of_the_added_Ni": "O at 1.89, O at 1.90, O at 1.90, O at 2.26 Å", "atoms_with_most_spin": [{"atom": "Ni102", "spin": 1.73}], "other_minima": [{"uncorrected_energy_over_this_in_hse06_ev": 0.32, "unpaired_electrons": 0}], "unpaired_electrons_tried_in_either_method": [0, 2], "starts": {"HSE06": 2, "r²SCAN": 19}, "largest_force_ev_per_angstrom": 0.033, "relaxed_positions_of_atoms_that_moved_over_0.15_angstrom": {"O6": [8.18, 7.13, 5.7], "O8": [5.44, 2.1, 8.49], "O10": [5.04, 6.52, 0.25], "O12": [9.49, 9.94, 1.02], "O14": [7.92, 7.47, 0.16], "O15": [1.62, 10.45, 2.81], "O26": [6.27, 0.7, 1.0], "O31": [8.19, 4.85, 3.41], "O34": [2.5, 10.88, -0.44], "O37": [5.34, 9.28, 0.32], "O43": [0.59, 5.16, 10.37], "O45": [6.37, 0.81, 3.7], "O49": [1.47, 7.13, 0.3], "O53": [4.85, 2.94, 2.69], "O58": [4.25, 5.46, 2.67], "O61": [3.8, 7.65, 10.4], "O62": [1.22, 7.39, 9.21], "Te70": [0.1, 5.0, 0.11], "Te71": [6.0, 10.62, 1.77], "Te77": [11.56, 6.01, 8.93], "Te98": [1.66, 8.78, 1.36], "Te100": [5.48, 7.54, 11.21], "Te101": [3.16, 0.41, 3.56], "Ni102": [2.16, 6.75, 10.73]}}, {"charge": "−3", "unpaired_electrons": 1, "carriers": "on or beside the defect", "lowest_of_the_charges_tried_at_fermi_levels": "above 3.03 eV", "formation_energy_in_r2scan_ev": 6.0, "correction_included_in_hse06_ev": 0.73, "bonds_of_the_added_Ni": "O at 1.91, O at 1.96, O at 1.99 Å", "atoms_with_most_spin": [{"atom": "Ni102", "spin": 1.0}], "other_minima": [{"uncorrected_energy_over_this_in_hse06_ev": 0.18, "unpaired_electrons": 1}, {"uncorrected_energy_over_this_in_hse06_ev": 0.22, "unpaired_electrons": 3, "carriers": "some trapped elsewhere in the film"}], "unpaired_electrons_tried_in_either_method": [1, 3], "starts": {"HSE06": 3, "r²SCAN": 16}, "largest_force_ev_per_angstrom": 0.027, "relaxed_positions_of_atoms_that_moved_over_0.15_angstrom": {"O2": [10.8, 4.57, 4.5], "O8": [5.43, 2.13, 8.46], "O9": [10.38, 5.72, 0.05], "O12": [9.45, 9.9, 1.02], "O14": [7.94, 7.5, 0.16], "O15": [1.64, 10.36, 2.8], "O24": [11.25, 3.35, 1.95], "O38": [9.41, 2.35, 6.92], "O43": [0.41, 4.94, 10.32], "O49": [1.21, 7.04, 0.21], "O61": [3.97, 8.04, 10.25], "O62": [1.27, 7.41, 9.36], "O63": [9.83, 4.34, 8.75], "O64": [6.71, 6.96, 2.45], "O66": [0.23, 8.15, 2.61], "Te70": [0.11, 5.13, 0.06], "Te72": [0.65, 7.07, 4.25], "Te77": [11.65, 6.07, 9.02], "Te98": [1.56, 8.68, 1.29], "Te100": [5.57, 7.79, 11.14], "Te101": [3.12, 0.37, 3.55], "Ni102": [2.39, 7.29, 11.0]}}]}